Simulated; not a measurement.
{"formula": "Fr4ICl3", "space_group": "Cmmm", "property": "band gap", "method": {"name": "HSE06, without phonons or spin–orbit coupling, but for the values that name the coupling", "program": "dft"}, "notes": ["The change that spin–orbit coupling makes to the gap is from HSE06 made self-consistent with it.", "The remaining notes are on the crystal's structure and ground state.", "Nearly all the compounds of Fr from which the hull is built are copies of like elements' compounds, so a missing competing phase is likelier than usual."], "values": {"band_gap_eV": 4.77, "gap_type": "direct", "valence_top_at": "Γ", "conduction_bottom_at": "Γ", "least_direct_gap_eV": 4.77, "band_gap_with_spin_orbit_eV": 4.47, "least_direct_gap_with_spin_orbit_eV": 4.47}, "structure": {"cell": {"a": 10.275, "b": 14.539, "c": 5.137}, "sites": [["Fr", "4g", 0.229, 0, 0], ["Fr", "4j", 0, 0.2401, 0.5], ["I", "2c", 0.5, 0, 0.5], ["Cl", "2d", 0, 0, 0.5], ["Cl", "4e", 0.25, 0.25, 0]], "relaxed_in": "r²SCAN+rVV10", "starting_structure": "a guess, made by putting other elements into another crystal's structure, with its cell estimated from like compounds, by learned potentials and a fit to DFT's volumes"}, "ground_state": {"method": "r²SCAN+rVV10", "program": "dft", "energy_above_hull_meV_per_atom": 68, "band_gap_eV": 4.17, "band_gap_with_spin_orbit_eV": 3.89, "magnetic_order": "none"}, "notes_on_the_results": {"on_the_method": {"known_error": "In our tests on ten ionic halides to which it gave 4 to 6 eV, HSE06 was 1.1 to 2.6 eV narrower than the measured band gap."}}, "run_times": {"this_property": ["HSE06 single point, 2 runs (8 atoms): 12 s (16 k-points) and 16 s (12 k-points) on 16 vCPUs.", "HSE06+SOC single point (8 atoms, 12 k-points): 4.0 min on 32 vCPUs (Intel Xeon).", "Together these used 2.2 vCPU-hours."]}}